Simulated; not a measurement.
{"formula": "Pb2ZrTiO6", "space_group": "R3m", "property": "a dopant's or impurity's charge states, levels and formation energy", "of": {"defect": "Nb on Pb's site", "site": ["Pb", "3a", 0, 0, 0.4975]}, "series": ["Guests on Pb's site in Pb2ZrTiO6 (R3m)", "Nb on Pb's site in different crystals"], "results": {"r²SCAN": {"method": {"name": "r²SCAN supercell at one k-point, searched from several starting structures in PBEsol, corrected for its size, and set against HSE06's band edges, with the energies of the states that are stable or nearly so from a larger supercell of 130 atoms", "program": "VASP 6.6.1 for the supercells and the alignment of the band edges, and our DFT code for the host's permittivities, gap in HSE06 and competing phases, with our own scripts for the search, the relaxations and the size correction", "known_error": "As it's run here, against 33 measured levels of 4d and 5d metals on a site (21 in Si or Ge), this method was 0.18 eV off on average, or 14% of the gap (35% at worst), and mostly too high, where guessing mid-gap is 26% off. Any that it didn't find in the gap (5) count as at its edge. That passed our mark. The tests of the method as it's run here weren't blind: the calculation, and our rules for which values count, were refined after results on those cases had been seen, though nothing was fitted to them. Formation energies were checked only for 8 interstitial 3d metals in Si, and were 0.43 eV (16%) from measured ones on average, and mostly too low.", "formation_energies": "They are VASP's, all lowered by 0.04 eV, which is our DFT code's difference from it on single points at a charge of +3, each with its own elements. That is because VASP's PAW files here are lighter."}, "values": {"host_band_gap_in_HSE06_eV": 3.88, "stable_charges": [3, 2, 1, 0, -1], "transition_levels": [{"charges": "+3/+2", "below_conduction_band_eV": 1.38}, {"charges": "+2/+1", "above_valence_band_eV": 2.97, "below_conduction_band_eV": 0.91}, {"charges": "+1/0", "above_valence_band_eV": 3.22, "below_conduction_band_eV": 0.65}, {"charges": "0/-1", "above_valence_band_eV": 3.31, "below_conduction_band_eV": 0.57}], "formation_energy_with_fermi_level_at_valence_band_top_eV": {"+3": -3.61, "+2": -1.11, "+1": 1.86, "0": 5.09, "-1": 8.4}, "formation_energy_with_fermi_level_in_mid_gap_eV": 2.21, "growth_for_these_energies": {"favours_the_defect": "most", "chemical_potentials_from_elements_at_0_K_eV": {"Nb": -4.46, "Pb": 0.0}, "in_equilibrium_with": ["the phases into which the crystal would decompose, in its place", "elemental Pb", "solid PbO from the Materials Project", "solid Pb₁₄Nb₁₀O₃₉ from the Materials Project"]}, "unpaired_electrons": {"+3": 0, "+2": 1, "+1": 2, "0": 1, "-1": 0}, "capture_of_a_carrier": {"charge_before": 2, "captures": "hole", "relaxation_energy_eV": 1.01, "mean_phonon_energy_meV": 66, "huang_rhys_factor": null, "classical_barrier_to_nonradiative_capture_eV": 0.54, "emission_peak_if_radiative_eV": 1.48, "emission_width_at_300_K_eV": 0.66}}, "bader_charges": {"method": "Bader's partition of r²SCAN's density in our DFT code, on VASP's structures and spins, in units of e. They are usually much smaller than formal charges.", "by_the_cell's_charge": {"+3": {"guest": 2.79, "atom_that_it_replaces": 1.4, "nearest_neighbours": [{"element": "O", "count": 6, "mean_charge": -1.26, "in_the_perfect_crystal": -1.3}]}, "+2": {"guest": 2.43, "atom_that_it_replaces": 1.4, "nearest_neighbours": [{"element": "O", "count": 5, "mean_charge": -1.28, "in_the_perfect_crystal": -1.3}]}, "+1": {"guest": 2.11, "atom_that_it_replaces": 1.4, "nearest_neighbours": [{"element": "O", "count": 5, "mean_charge": -1.31, "in_the_perfect_crystal": -1.3}]}, "0": {"guest": 1.89, "atom_that_it_replaces": 1.4, "nearest_neighbours": [{"element": "O", "count": 5, "mean_charge": -1.32, "in_the_perfect_crystal": -1.3}]}, "−1": {"guest": 1.7, "atom_that_it_replaces": 1.4, "nearest_neighbours": [{"element": "Ti", "count": 1, "mean_charge": 2.0, "in_the_perfect_crystal": 2.35}, {"element": "O", "count": 5, "mean_charge": -1.32, "in_the_perfect_crystal": -1.3}]}}}, "second_code": {"method": "Our DFT code repeated the stable states in r²SCAN as single points on VASP's structures and spins, with its own PAW files and its own energies of the elements. It then searched each for a lower electronic state, with the spin free and the atoms held. The structures, the band edges, any change in a larger supercell and any hydrogen-like estimate are taken from the first calculation, so those aren't checked.", "levels_above_valence_band": {"(+3/+2)": {"dft_eV": 2.51, "difference_as_percent_of_the_gap": 0.3}, "(+2/+1)": {"VASP_eV": 2.97, "dft_eV": 2.98, "difference_as_percent_of_the_gap": 0.3}, "(+1/0)": {"VASP_eV": 3.22, "dft_eV": 3.24, "difference_as_percent_of_the_gap": 0.3}, "(0/−1)": {"VASP_eV": 3.31, "dft_eV": 3.34, "difference_as_percent_of_the_gap": 0.6}}, "formation_energy_from_the_elements_in_mid_gap": {"VASP_eV": -2.22, "dft_eV": -2.25, "difference_as_percent": -1.6}, "search_by_charge": {"+3": "It found no state more than 0.05 eV lower.", "+2": "It found no state more than 0.05 eV lower.", "+1": "It found no state more than 0.05 eV lower.", "0": "It found no state more than 0.05 eV lower.", "−1": "It found no state more than 0.05 eV lower."}}, "g0w0": {"method": "Our DFT code ran G₀W₀ from r²SCAN, without spin–orbit coupling, on the host's own cell, with a k-mesh of 4×4×4, and on the defect's closed shells, with the supercell's 60 sites and one k-point. A closed shell's quasiparticle gives the level with the atoms held, and our own code corrects that for the cell's size, taking its charge as a point. VASP's energy of the relaxation that follows is added where an electron leaves, and subtracted where one arrives. A level that takes several electrons at once is the mean of its steps. These levels weren't converged in the cell's size or checked against measurements, and a d or f level can depend strongly on the functional from which G₀W₀ starts.", "host's_gap_eV": 4.11, "levels": {"(+3/+2)": {"r²SCAN's_level_as_percent_of_HSE06's_gap": 64, "G₀W₀'s_level_above_its_valence_band_eV": 2.81, "as_percent_of_its_gap": 68, "steps": [{"from_charge": 3, "to_charge": 2, "G₀W₀'s_level_with_the_atoms_held_eV": 3.72, "r²SCAN's_relaxation_energy_eV": 0.84, "change_in_a_larger_supercell_eV": -0.07}]}, "(0/−1)": {"r²SCAN's_level_as_percent_of_HSE06's_gap": 85, "G₀W₀'s_level_above_its_valence_band_eV": 3.41, "as_percent_of_its_gap": 83, "steps": [{"from_charge": -1, "to_charge": 0, "G₀W₀'s_level_with_the_atoms_held_eV": 2.56, "r²SCAN's_relaxation_energy_eV": 0.75, "change_in_a_larger_supercell_eV": 0.1}]}}}}, "HSE06": {"method": {"name": "HSE06 supercell at one k-point, with the atoms relaxed from where r²SCAN left them after a search in PBEsol, and also from where the other hybrid did, and corrected for its size, with r²SCAN's changes of energy in a larger supercell of 130 atoms", "program": "Our DFT code, after the semilocal runs in VASP 6.6.1, with our own scripts for the search, the relaxations and the size correction", "known_error": "As it's run here, against 33 measured levels of 4d and 5d metals on a site (21 in Si or Ge), this method was 0.12 eV off on average, or 10% of the gap (32% at worst), and mostly too high, where guessing mid-gap is 26% off. Any that it didn't find in the gap (6) count as at its edge. That passed our mark. The tests of the method as it's run here weren't blind: the calculation, and our rules for which values count, were refined after results on those cases had been seen, though nothing was fitted to them."}, "values": {"host_band_gap_eV": 3.92, "stable_charges": [3, 2, 1, 0, -1], "transition_levels": [{"charges": "+3/+2", "above_valence_band_eV": 2.43, "below_conduction_band_eV": 1.48}, {"charges": "+2/+1", "above_valence_band_eV": 3.05, "below_conduction_band_eV": 0.87}, {"charges": "+1/0", "above_valence_band_eV": 3.15, "below_conduction_band_eV": 0.76}, {"charges": "0/-1", "above_valence_band_eV": 3.48, "below_conduction_band_eV": 0.44}], "capture_of_a_carrier": {"charge_before": 2, "captures": "hole", "zero_phonon_line_eV": 2.43, "relaxation_energy_eV": 1.17, "mean_phonon_energy_meV": 64, "huang_rhys_factor": null, "classical_barrier_to_nonradiative_capture_eV": 0.34, "emission_peak_if_radiative_eV": 1.26, "emission_width_at_300_K_eV": 0.7}}}, "DD-RSH-CAM": {"method": {"name": "DD-RSH-CAM supercell at one k-point, with the atoms relaxed from where r²SCAN left them after a search in PBEsol, and also from where the other hybrid did, and corrected for its size, with r²SCAN's changes of energy in a larger supercell of 130 atoms", "program": "Our DFT code, after the semilocal runs in VASP 6.6.1, with our own scripts for the search, the relaxations and the size correction", "known_error": "As it's run here, against 31 measured levels of 4d and 5d metals on a site (21 in Si or Ge), this method was 0.17 eV off on average, or 13% of the gap (32% at worst), and mostly too high, where guessing mid-gap is 25% off. Any that it didn't find in the gap (6) count as at its edge. That passed our mark. It gave no value for 2 more. The tests of the method as it's run here weren't blind: the calculation, and our rules for which values count, were refined after results on those cases had been seen, though nothing was fitted to them."}, "values": {"host_band_gap_eV": 4.42, "stable_charges": [3, 2, 1, 0, -1], "transition_levels": [{"charges": "+3/+2", "above_valence_band_eV": 2.56, "below_conduction_band_eV": 1.86}, {"charges": "+2/+1", "above_valence_band_eV": 3.26, "below_conduction_band_eV": 1.16}, {"charges": "+1/0", "above_valence_band_eV": 3.29, "below_conduction_band_eV": 1.12}, {"charges": "0/-1", "above_valence_band_eV": 4.02, "below_conduction_band_eV": 0.39}], "capture_of_a_carrier": {"charge_before": 2, "captures": "hole", "zero_phonon_line_eV": 2.56, "relaxation_energy_eV": 1.17, "mean_phonon_energy_meV": 68, "huang_rhys_factor": null, "classical_barrier_to_nonradiative_capture_eV": 0.41, "emission_peak_if_radiative_eV": 1.39, "emission_width_at_300_K_eV": 0.71}}}}, "formation_energy_from_the_elements_in_mid_gap": {"about": "The guest comes from its element at 0 K, and any atom that it replaces returns to its own, so no compound limits their chemical potentials. The Fermi level is in the middle of HSE06's gap, and each method has its own lowest charge there. The elements have r²SCAN's structures and magnetic orders in each method, but for weak moments and moves worth under 0.05 eV, and any change that r²SCAN found in a larger supercell is added in each. Unless it's noted otherwise, the r²SCAN and rev-vdW-DF2 values are VASP's, shifted by our DFT code's difference from it on single points in r²SCAN. The HSE06 value comes from the same code and supercells as its levels, with no dispersion forces. The rev-vdW-DF2 value comes from single points in VASP on r²SCAN's structures and spins, at each charge within 0.5 eV of the lowest in r²SCAN. HSE06's and rev-vdW-DF2's formation energies haven't been checked against measurements. HSE06's value rests on elemental Nb, and a hybrid is poorly suited to a metal with partly filled d bands.", "r²SCAN": {"program": "VASP, shifted towards our DFT code", "charge": 3, "energy_eV": -2.25}, "HSE06": {"program": "our DFT code", "charge": 3, "energy_eV": -2.49, "by_charge_with_fermi_level_at_valence_band_top_eV": {"+3": -8.37, "+2": -5.93, "+1": -2.88, "0": 0.27, "−1": 3.75}}, "rev-vdW-DF2": {"program": "VASP, shifted towards our DFT code", "charge": 3, "energy_eV": -2.01}, "agreement": {"on_the_sign": "they agree", "spread_eV": 0.48, "spread_as_percent_of_the_mean_size": 21}}, "explaining_quantities": {"about": "These are for the first supercell, and the charges that came out stable, except those whose energy is only an estimate. Each functional relaxes from the last one's structure, and stops once it's predicted to gain under 8 meV more (16 in r²SCAN, after its first step), so distances may be a few hundredths of an Å off its own minimum, or still the last one's. One k-point can split bonds that should be equal, by as much as 6% for a soft centre in a narrow gap, and so a splitting of that size doesn't show a real distortion. A guest's move off its site may be false too. Orbitals are Kohn–Sham ones at the supercell's one k-point, which misses the band edges, and count from that functional's own valence-band top with no correction for the cell's charge, so they aren't transition levels. The nearest atoms needn't all be bonded.", "host_band_edges_on_r²SCAN's_structure_with_the_mean_potentials_aligned": {"r²SCAN": {"valence_band_top_eV": 0.0, "conduction_band_bottom_eV": 2.99}, "HSE06": {"valence_band_top_eV": -0.43, "conduction_band_bottom_eV": 3.45}}, "host_static_permittivity_in_r²SCAN_principal_values": [30.0, 177.4, 177.4], "r²SCAN": {"moments_and_shares": "within VASP's atomic spheres", "nearest_atoms_of_the_replaced_atom_Å": {"O": [2.88, 2.89, 2.89, 2.91, 2.91, 2.91]}, "by_charge": {"+3": {"nearest_atoms_Å": {"O": [1.89, 1.93, 1.98, 2.0, 2.27, 2.29], "Ti": [3.04], "Zr": [3.05, 3.38]}, "guest_off_its_site_Å": 0.8, "largest_move_of_a_host_atom_Å": 0.93, "the_cell's_moment_μB": 0, "highest_filled_orbital": {"eV": -0.2, "percent_on_the_guest": 0}, "lowest_empty_orbital": {"eV": 2.75, "percent_on_the_guest": 48}}, "+2": {"nearest_atoms_Å": {"O": [1.99, 2.03, 2.07, 2.13, 2.16, 2.47], "Ti": [3.01], "Zr": [3.11, 3.28]}, "guest_off_its_site_Å": 0.81, "largest_move_of_a_host_atom_Å": 0.83, "the_cell's_moment_μB": 1, "moment_on_the_guest_μB": 0.71, "highest_filled_orbital": {"eV": 1.8, "percent_on_the_guest": 75}, "lowest_empty_orbital": {"eV": 2.78, "percent_on_the_guest": 50}}, "+1": {"nearest_atoms_Å": {"O": [2.06, 2.09, 2.1, 2.14, 2.17, 3.05, 3.2], "Ti": [2.81], "Zr": [3.17]}, "guest_off_its_site_Å": 0.98, "largest_move_of_a_host_atom_Å": 0.63, "the_cell's_moment_μB": 2, "moment_on_the_guest_μB": 1.15, "highest_filled_orbital": {"eV": 2.1, "percent_on_the_guest": 49}, "lowest_empty_orbital": {"eV": 2.99, "percent_on_the_guest": 5}}, "0": {"nearest_atoms_Å": {"O": [2.1, 2.12, 2.12, 2.16, 2.17, 3.21], "Ti": [2.56], "Zr": [3.13, 3.18]}, "guest_off_its_site_Å": 1.14, "largest_move_of_a_host_atom_Å": 0.67, "the_cell's_moment_μB": 1, "moment_on_the_guest_μB": 0.69, "highest_filled_orbital": {"eV": 2.21, "percent_on_the_guest": 35}, "lowest_empty_orbital": {"eV": 3.06, "percent_on_the_guest": 4}}, "-1": {"nearest_atoms_Å": {"O": [2.12, 2.13, 2.13, 2.15, 2.2], "Ti": [2.51], "Pb": [2.99], "Zr": [3.09, 3.17]}, "guest_off_its_site_Å": 1.2, "largest_move_of_a_host_atom_Å": 0.64, "the_cell's_moment_μB": 0, "highest_filled_orbital": {"eV": 2.26, "percent_on_the_guest": 46}, "lowest_empty_orbital": {"eV": 3.05, "percent_on_the_guest": 2}}}}, "HSE06": {"moments_and_shares": "Hirshfeld's and Voronoi's, in our DFT code", "nearest_atoms_of_the_replaced_atom_Å": {"O": [2.47, 2.47, 2.48, 2.89, 2.9, 2.9, 2.92, 2.92, 2.93]}, "by_charge": {"+3": {"nearest_atoms_Å": {"O": [1.88, 1.91, 1.91, 1.99, 2.28, 2.36], "Zr": [3.03, 3.36], "Ti": [3.04]}, "guest_off_its_site_Å": 0.8, "largest_move_of_a_host_atom_Å": 0.95, "the_cell's_moment_μB": 0, "highest_filled_orbital": {"eV": -0.23, "percent_on_the_guest": 0}, "lowest_empty_orbital": {"eV": 3.86, "percent_on_the_guest": 41}}, "+2": {"nearest_atoms_Å": {"O": [1.97, 1.99, 2.01, 2.05, 2.19, 3.05, 3.16], "Ti": [2.98], "Zr": [3.16]}, "guest_off_its_site_Å": 0.96, "largest_move_of_a_host_atom_Å": 0.7, "the_cell's_moment_μB": 1, "moment_on_the_guest_μB": 0.77, "highest_filled_orbital": {"eV": 1.55, "percent_on_the_guest": 64}, "lowest_empty_orbital": {"eV": 3.82, "percent_on_the_guest": 42}}, "+1": {"nearest_atoms_Å": {"O": [2.06, 2.1, 2.12, 2.17, 2.22, 3.03, 3.19], "Ti": [2.9], "Zr": [3.15]}, "guest_off_its_site_Å": 0.93, "largest_move_of_a_host_atom_Å": 0.59, "the_cell's_moment_μB": 2, "moment_on_the_guest_μB": 1.48, "highest_filled_orbital": {"eV": 2.17, "percent_on_the_guest": 60}, "lowest_empty_orbital": {"eV": 3.96, "percent_on_the_guest": 3}}, "0": {"nearest_atoms_Å": {"O": [2.07, 2.09, 2.15, 2.17, 2.18, 3.2], "Ti": [2.63], "Zr": [3.14, 3.21]}, "guest_off_its_site_Å": 1.1, "largest_move_of_a_host_atom_Å": 0.6, "the_cell's_moment_μB": 1, "moment_on_the_guest_μB": 1.24, "highest_filled_orbital": {"eV": 2.06, "percent_on_the_guest": 56}, "lowest_empty_orbital": {"eV": 4.04, "percent_on_the_guest": 5}}, "-1": {"nearest_atoms_Å": {"O": [2.09, 2.09, 2.14, 2.15, 2.22], "Ti": [2.47], "Pb": [3.0], "Zr": [3.12, 3.19]}, "guest_off_its_site_Å": 1.19, "largest_move_of_a_host_atom_Å": 0.58, "the_cell's_moment_μB": 0, "highest_filled_orbital": {"eV": 2.41, "percent_on_the_guest": 43}, "lowest_empty_orbital": {"eV": 4.02, "percent_on_the_guest": 1}}}}, "DD-RSH-CAM": {"moments_and_shares": "Hirshfeld's and Voronoi's, in our DFT code", "nearest_atoms_of_the_replaced_atom_Å": {"O": [2.44, 2.45, 2.45, 2.89, 2.9, 2.9, 2.92, 2.92, 2.93]}, "by_charge": {"+3": {"nearest_atoms_Å": {"O": [1.87, 1.89, 1.9, 2.0, 2.26, 2.36], "Zr": [3.03, 3.34], "Ti": [3.04]}, "guest_off_its_site_Å": 0.81, "largest_move_of_a_host_atom_Å": 1.0, "the_cell's_moment_μB": 0, "highest_filled_orbital": {"eV": -0.23, "percent_on_the_guest": 0}, "lowest_empty_orbital": {"eV": 4.42, "percent_on_the_guest": 44}}, "+2": {"nearest_atoms_Å": {"O": [1.95, 1.97, 2.0, 2.04, 2.2, 3.12, 3.16], "Ti": [2.99], "Zr": [3.15]}, "guest_off_its_site_Å": 0.98, "largest_move_of_a_host_atom_Å": 0.72, "the_cell's_moment_μB": 1, "moment_on_the_guest_μB": 0.78, "highest_filled_orbital": {"eV": 1.43, "percent_on_the_guest": 64}, "lowest_empty_orbital": {"eV": 4.39, "percent_on_the_guest": 50}}, "+1": {"nearest_atoms_Å": {"O": [2.05, 2.09, 2.13, 2.16, 2.27, 3.0], "Ti": [2.95], "Zr": [3.16, 3.2]}, "guest_off_its_site_Å": 0.89, "largest_move_of_a_host_atom_Å": 0.56, "the_cell's_moment_μB": 2, "moment_on_the_guest_μB": 1.55, "highest_filled_orbital": {"eV": 2.05, "percent_on_the_guest": 65}, "lowest_empty_orbital": {"eV": 4.65, "percent_on_the_guest": 3}}, "0": {"nearest_atoms_Å": {"O": [2.05, 2.09, 2.14, 2.16, 2.23, 3.13], "Ti": [2.8], "Zr": [3.16, 3.22]}, "guest_off_its_site_Å": 0.99, "largest_move_of_a_host_atom_Å": 0.57, "the_cell's_moment_μB": 1, "moment_on_the_guest_μB": 1.5, "highest_filled_orbital": {"eV": 1.96, "percent_on_the_guest": 65}, "lowest_empty_orbital": {"eV": 4.7, "percent_on_the_guest": 11}}, "-1": {"nearest_atoms_Å": {"O": [2.08, 2.08, 2.13, 2.13, 2.32], "Ti": [2.59], "Pb": [3.0], "Zr": [3.14, 3.19]}, "guest_off_its_site_Å": 1.17, "largest_move_of_a_host_atom_Å": 0.5, "the_cell's_moment_μB": 0, "moment_on_the_guest_μB": 0.61, "highest_filled_orbital": {"eV": 2.69, "percent_on_the_guest": 44}, "lowest_empty_orbital": {"eV": 4.69, "percent_on_the_guest": 3}}}}}, "structure": {"host": {"relaxed_in": "r²SCAN", "relaxed_by": "our DFT code", "cell": {"a": 5.734, "c": 14.243}, "sites": [["Pb", "3a", 0, 0, 0], ["Pb", "3a", 0, 0, 0.4975], ["Zr", "3a", 0, 0, 0.7297], ["Ti", "3a", 0, 0, 0.2297], ["O", "9b", 0.1667, 0.8333, 0.2936], ["O", "9b", 0.1768, 0.8232, 0.7988]], "starting_structure": "a calculated one from the Materials Project"}, "defect_in_r²SCAN": {"supercell_vectors_Å": [[5.734, -6.621, -4.748], [-2.867, 8.276, -4.748], [5.734, 6.621, 4.748]], "the_16_nearest_atoms_from_the_guest_by_charge_Å": {"+3": [["O", 1.01, 0.51, 1.51], ["O", 0.23, 1.72, -0.85], ["O", -1.57, 0.68, 0.99], ["O", 0.38, -1.77, -0.84], ["O", 2.15, 0.11, -0.72], ["O", -0.6, -1.65, 1.48], ["Ti", 2.49, 1.67, 0.53], ["Zr", -0.68, -0.06, 2.97], ["Zr", 2.29, -1.65, -1.87], ["Ti", -0.73, -3.32, 0.55], ["O", 0.87, -0.71, -3.34], ["Pb", 2.3, -1.84, 2.0], ["O", -2.15, -2.75, -0.74], ["O", -2.47, 2.64, -0.91], ["O", -3.61, 0.1, -0.92], ["Zr", -0.81, 3.24, -1.9]], "+2": [["O", 0.86, 0.76, 1.63], ["O", 0.23, 1.89, -0.7], ["O", 0.38, -1.88, -0.77], ["O", 2.03, 0.16, -0.61], ["O", -0.72, -1.44, 1.44], ["O", -1.86, 0.98, 1.3], ["Ti", 2.33, 1.79, 0.65], ["Zr", -0.75, 0.1, 3.02], ["Zr", 2.25, -1.58, -1.79], ["O", 0.77, -0.61, -3.21], ["Ti", -0.78, -3.22, 0.61], ["Pb", 2.2, -1.68, 2.12], ["O", -2.22, -2.64, -0.68], ["O", -3.64, 0.21, -0.76], ["O", -2.52, 2.75, -0.78], ["O", -0.83, 1.8, -3.27]], "+1": [["O", 0.57, 0.95, 1.74], ["O", 1.99, 0.17, -0.64], ["O", 0.29, -1.94, -0.73], ["O", -0.9, -1.32, 1.43], ["O", 0.24, 2.05, -0.67], ["Ti", 2.03, 1.83, 0.65], ["O", -2.3, 1.13, 1.65], ["Zr", 2.09, -1.58, -1.78], ["O", 0.56, -0.52, -3.11], ["Zr", -0.95, 0.13, 3.06], ["Ti", -0.97, -3.15, 0.66], ["Pb", 2.0, -1.66, 2.16], ["O", -2.38, -2.57, -0.66], ["Pb", 1.83, 1.81, -2.73], ["O", -1.04, 1.86, -3.2], ["O", -3.82, 0.26, -0.67]], "0": [["O", 0.34, 1.07, 1.78], ["O", 0.04, 2.0, -0.71], ["O", 1.94, 0.18, -0.83], ["O", 0.18, -2.0, -0.79], ["O", -1.04, -1.34, 1.36], ["Ti", 1.83, 1.71, 0.54], ["Zr", 1.93, -1.63, -1.84], ["Zr", -1.13, 0.11, 2.97], ["O", -2.52, 1.1, 1.65], ["Pb", 1.82, -1.75, 2.07], ["O", 0.37, -0.61, -3.19], ["Ti", -1.11, -3.16, 0.58], ["O", -2.52, -2.6, -0.74], ["O", 3.27, 1.09, 1.59], ["Pb", 1.8, 1.77, -2.87], ["Zr", -1.13, 3.31, -1.76]], "-1": [["O", 1.87, 0.28, -0.96], ["O", 0.22, 1.2, 1.74], ["O", 0.11, -1.96, -0.84], ["O", -1.14, -1.27, 1.31], ["O", 0.01, 2.08, -0.71], ["Ti", 1.75, 1.72, 0.5], ["Pb", 1.78, -1.57, 1.82], ["Zr", 1.89, -1.58, -1.87], ["Zr", -1.16, 0.16, 2.95], ["O", -2.6, 1.15, 1.66], ["O", 0.31, -0.59, -3.25], ["Ti", -1.16, -3.13, 0.55], ["O", 3.19, 1.1, 1.6], ["O", -2.59, -2.58, -0.77], ["Pb", 1.75, 1.8, -2.89], ["O", 0.36, -0.93, 3.84]]}}}, "notes": {"on all the methods": ["Charges from +3 to −1 were calculated, in a supercell of 60 atoms whose images lie 10.0 Å apart. There, at one mean-value k-point, away from Γ, VASP relaxed 105 defect structures with PBEsol, and then, with r²SCAN, the best at each charge that the defect held. A relaxation stops, often at its first step in the second functional, once it is predicted to gain under 4 meV more in the first or 8 meV in the second (16 after its first step), and that gain is counted. One that runs out of steps may have up to 50 meV left. The size correction (after Kumagai and Oba) uses a static permittivity of 30 to 177 by axis. Of the structures in PBEsol, 60 began from random distortions on the reported site, at charges of +3, +2, +1, 0 and −1, and four of these came to no usable end. Where PBEsol left other forms near the best there, the lowest few were relaxed in r²SCAN too. Last, seven in PBEsol began from the best structure of a nearby charge. That stage found no clearly lower state that is counted. Since the first supercell's size can decide between close structures, seven more of them, at charges of +3, +2, +1 and 0, were relaxed in r²SCAN in a larger one too. No clearly lower state came of that. Each of two sites of Pb had its own search through the charges. The numbers here are for the site Pb2, on which the defect costs least in r²SCAN, to within 0.05 eV, at a charge of 0.", "The levels on the other site are only for information, and are from r²SCAN's energies in the first supercell, counted from HSE06's valence-band top. So a lower state on another site may have been missed.", "Only the nearest neighbours are listed, so longer bonds may be left out.", "An element's sites are numbered in the order in which the structure lists them.", "Every value leaves out spin–orbit coupling, which in r²SCAN narrows the host's gap by 0.03 eV (1%).", "The host was relaxed with its symmetry kept. On a coarser k-mesh that both codes took, VASP's gap with the supercell's PAW files differs from our DFT code's in HSE06 by −0.056 eV (−1.4%), and in DD-RSH-CAM by +0.013 eV (+0.3%). The conduction-band bottom is set by our DFT code's gap, so depths below it from VASP's cells would change by as much against VASP's own.", "DD-RSH-CAM's share of exact exchange comes from the electronic permittivity in r²SCAN, and wasn't made self-consistent. Fitted to the screening in the random-phase approximation on r²SCAN's bands, its inverse range is 1.40 Å⁻¹.", "The search can still miss a lower structure. In 91 settled defects of a random sample, twelve further random starting structures at each charge that they held lowered the least energy at some Fermi level by over 0.1 eV in 11, in r²SCAN's first supercell. The median of those falls was 0.4 eV (17% of the gap), and the largest 1.9 eV. Counting unstable charges too, 27 of 424 states fell by over 0.1 eV. This record's values include no such further random structures.", "To scale any error here, 0.1 eV is 2.6% of this crystal's gap in HSE06. The tests and other runs of ours that the methods' notes cite mostly used earlier builds of the programs."], "on r²SCAN": ["Aligned by the mean electrostatic potential, HSE06's valence-band top lies 0.43 eV below r²SCAN's, and its conduction-band bottom 0.46 eV above r²SCAN's, whose gap is 2.99 eV with the supercell's settings. Unless it is said below, a deep level stays put while those edges move, so its depth changes by that edge's shift.", "With r²SCAN, VASP also relaxed the states that are stable or nearly so in a larger supercell, of 130 atoms whose images lie 12.8 Å apart, and corrected them likewise. That changed their energies by −0.06 eV at +3, −0.13 eV at +2, −0.03 eV at +1, +0.04 eV at 0 and +0.14 eV at −1. The results include those changes, while the structures and the relaxation that follows a capture are the first cell's. Any other charge takes the change of the nearest one that was repeated. A still larger cell might move (+2/+1) by up to as much again, either way.", "At a charge of +3, it has 6 O at 1.89 to 2.29 Å, where Pb had 9 O at 2.48 to 2.90 Å (of which 3 O are now 3.57 to 3.73 Å away), and lies 0.8 Å off the site, and 3 O atoms have moved 0.7 to 0.9 Å towards the defect's site. At a charge of +2, with one unpaired electron and 86% of the atoms' spin on one Nb, it has 6 O at 1.99 to 2.47 Å, where Pb had 9 O at 2.48 to 2.90 Å (of which 3 O are now 3.52 to 3.82 Å away), and lies 0.8 Å off the site, and one O atom has moved 0.8 Å towards the defect's site. At a charge of +1, with two unpaired electrons and 71% of the atoms' spin on one Nb, it has 5 O at 2.06 to 2.17 Å, where Pb had 9 O at 2.48 to 2.90 Å (of which 4 O are now 3.05 to 3.90 Å away), and lies 1.0 Å off the site. At a charge of 0, with one unpaired electron and 70% of the atoms' spin on one Nb, it has 5 O at 2.10 to 2.17 Å, where Pb had 9 O at 2.48 to 2.90 Å (of which 4 O are now 3.21 to 4.06 Å away), and lies 1.1 Å off the site. At a charge of −1, it has 5 O at 2.12 to 2.20 Å and 1 Ti at 2.51 Å, where Pb had 9 O at 2.48 to 2.90 Å (of which 4 O are now 3.30 to 4.09 Å away), and lies 1.2 Å off the site.", "These energies put the crystal 31 meV per atom above its competing phases of other formulas, so it is taken as level with them, which narrows the chemical potentials' range or fixes them.", "At a charge of +2 the defect can capture a hole from the valence-band top, which frees 2.50 eV. The atoms then move, by 5.2 amu^½ Å in mass-weighted distance, and give 1.01 eV to phonons, so the emission peaks at 1.48 eV. Of that relaxation, 0.46 eV is the correction for the cell's size, mostly for the ions' polarisation beyond it. The motion and its forces are only those within the cell. By the forces that set off that motion, the phonons' mean energy is 66 meV. That makes the band 0.61 eV wide at half its height in the cold, and 0.66 eV at 300 K. The two states' parabolas cross 0.54 eV up, which is the classical barrier to capture without light. Any error in HSE06's gap passes into these energies. Stiff modes rule the phonons' mean energy, and far softer ones the atoms' motion, so that Huang–Rhys factor can't be trusted. This isn't the light of a transition within Nb's own d or f shells, which wasn't calculated. In our tests of an earlier version of this method in GaN, emission peaks were 0.15 to 0.9 eV too low, or 4 to 26% of its gap.", "At a charge of +3 and −1 at least one starting structure didn't settle, or moved atoms too far out for this cell, and is left out. Where Nb has a partly filled d or f shell, its levels are less sure, since r²SCAN misplaces such a shell.", "O₂ is taken as no richer than at 1000 K and 1 bar, and all else is at 0 K. With the Fermi level less than 1.20 eV above the valence-band top its energy is below zero, so it would form until it had pushed the Fermi level back.", "The charge 0 is stable by only 0.05 eV, which is within this method's error, so it may not be stable at all. In such a compound of Pb and Ti, HSE06's gap may be too wide as well as too narrow, and the levels' depths err with it. The edges' error also passes into the formation energies of charged states, and of those with a shallow or localised carrier.", "The chemical potentials rest on energies at 0 K in r²SCAN, by our DFT code, of the elements, the host and any competing phases, each relaxed within its symmetry and searched for lower magnetic states in small cells. Those phases were picked from lists of known and predicted crystals by earlier calculations and learned potentials' estimates, so one may have been missed. Unmeasured cells that seem to be only the host with a little of the guest weren't counted.", "The potentials depend on a compound of which our lists have no measured structure. If it isn't really so stable, the defect would usually cost less."], "on HSE06": ["Our DFT code then relaxed the perfect cell and six of the defect's structures in HSE06, on the same lattice. The perfect cell's atoms moved by up to 0.04 Å, which gained 0.07 eV, and the defect's structures were given the same moves beforehand. The valence-band top and the gap of 3.92 eV are HSE06's by our DFT code for the crystal's own cell, whose atoms were relaxed likewise, but on a k-mesh and with its symmetry kept. That widened the gap by 0.04 eV.", "At each structure's end our DFT code searched for a lower electronic state, with the net spin free. The atoms were held in that search, so it can miss a state that is lower only once they have moved. For the states that count it found none more than 0.03 eV lower.", "At a charge of −1 the defect was also relaxed from the structure and spin that it has in DD-RSH-CAM, which gave no clearly lower state that it holds tightly.", "With r²SCAN, VASP also relaxed the states that are stable or nearly so in a larger supercell, of 130 atoms whose images lie 12.8 Å apart, and corrected them likewise. That changed their energies by −0.06 eV at +3, −0.13 eV at +2, −0.03 eV at +1, +0.04 eV at 0 and +0.14 eV at −1. HSE06 wasn't run in that cell, and its energies at those charges are given the same changes. A still larger cell might move a level by up to as much again, either way. Any other charge takes the change of the nearest one that was repeated.", "As the Fermi level rises through the gap, the defect's charge goes from +3 to +2, then +1, then 0, then −1. (+3/+2) lies 2.43 eV above the valence-band top and 1.48 eV below the conduction-band bottom. (+2/+1) lies 3.05 eV above the valence-band top and 0.87 eV below the conduction-band bottom. (+1/0) lies 3.15 eV above the valence-band top and 0.76 eV below the conduction-band bottom. (0/−1) lies 3.48 eV above the valence-band top and 0.44 eV below the conduction-band bottom.", "Counting from the valence-band top, the study from r²SCAN's energies, in HSE06's gap of 3.88 eV on r²SCAN's structure, has (+3/+2) at 2.50 eV; (+2/+1) at 2.97 eV; (+1/0) at 3.22 eV; (0/−1) at 3.31 eV.", "At a charge of +3, it has 6 O at 1.88 to 2.36 Å, where Pb had 9 O at 2.44 to 2.92 Å (of which 3 O are now 3.55 to 3.84 Å away), and lies 0.8 Å off the site, and 3 O atoms have moved 0.8 to 1.0 Å towards the defect's site. At a charge of +2, with one unpaired electron and 77% of the atoms' spin on one Nb, it has 5 O at 1.97 to 2.19 Å, where Pb had 9 O at 2.44 to 2.92 Å (of which 4 O are now 3.05 to 3.94 Å away), and lies 1.0 Å off the site. At a charge of +1, with two unpaired electrons and 74% of the atoms' spin on one Nb, it has 5 O at 2.06 to 2.22 Å, where Pb had 9 O at 2.44 to 2.92 Å (of which 4 O are now 3.03 to 3.87 Å away), and lies 0.9 Å off the site. At a charge of 0, with one unpaired electron and 84% of the atoms' spin on one Nb and one Ti, it has 5 O at 2.07 to 2.18 Å, where Pb had 9 O at 2.44 to 2.92 Å (of which 4 O are now 3.20 to 4.04 Å away), and lies 1.1 Å off the site. At a charge of −1, it has 5 O at 2.09 to 2.22 Å and 1 Ti at 2.47 Å, where Pb had 9 O at 2.44 to 2.92 Å (of which 4 O are now 3.33 to 4.11 Å away), and lies 1.2 Å off the site.", "The defect's own relaxation in HSE06 gained 0.12 eV at +3, 0.16 eV at +2, 0.09 eV at +1, 0.14 eV at 0 and 0.11 eV at −1.", "At a charge of +2 the defect can capture a hole from the valence-band top, which frees 2.43 eV. The atoms then move, by 9.8 amu^½ Å in mass-weighted distance, and give 1.17 eV to phonons, so the emission peaks at 1.26 eV. Of that relaxation, 0.52 eV is the correction for the cell's size, mostly for the ions' polarisation beyond it. The motion and its forces are only those within the cell. By the forces that set off that motion, the phonons' mean energy is 64 meV. That makes the band 0.64 eV wide at half its height in the cold, and 0.70 eV at 300 K. The two states' parabolas cross 0.34 eV up, which is the classical barrier to capture without light. Any error in HSE06's gap passes into these energies. Stiff modes rule the phonons' mean energy, and far softer ones the atoms' motion, so that Huang–Rhys factor can't be trusted. This isn't the light of a transition within Nb's own d or f shells, which wasn't calculated. This hybrid's light, as it's calculated here, wasn't checked against measurement.", "At a charge of +3 and −1 at least one starting structure didn't settle, or moved atoms too far out for this cell, and is left out. Where Nb has a partly filled d or f shell, its levels are less sure, since its starting structures and spins come from semilocal functionals, and a hybrid too can misplace such a shell.", "The charge +1 is stable by only 0.05 eV, which is within this method's error, so it may not be stable at all. In such a compound of Pb and Ti, HSE06's gap may be too wide as well as too narrow, and the levels' depths err with it."], "on DD-RSH-CAM": ["Our DFT code then relaxed the perfect cell and six of the defect's structures in DD-RSH-CAM, on the same lattice. The perfect cell's atoms moved by up to 0.06 Å, which gained 0.17 eV, and the defect's structures were given the same moves beforehand. The valence-band top and the gap of 4.42 eV are DD-RSH-CAM's by our DFT code for the crystal's own cell, whose atoms were relaxed likewise, but on a k-mesh and with its symmetry kept. That widened the gap by 0.05 eV. DD-RSH-CAM's share of exact exchange falls from 100% at short range to 16% at long range, which is the inverse of the crystal's electronic permittivity, and is half way between at 0.3 Å. Where a band edge is made of d levels whose shell isn't full, DD-RSH-CAM's gap can be far too wide: by 1 to 3 eV in the monoxides from MnO to NiO (Liu et al., 2020, J. Phys.: Condens. Matter 32, 015502). In our tests it is 0.7 eV too wide in TiO₂, whose shell is empty, and in LiCoO₂, whose cobalt has no moment, it is 6.5 eV where HSE06 gives 4.2.", "At each structure's end our DFT code searched for a lower electronic state, with the net spin free. The atoms were held in that search, so it can miss a state that is lower only once they have moved. At a charge of −1 the state that counts is that search's, with opposed moments and no net spin, and lies 0.09 eV below the state with no net spin from which the search began, which is part of its gain on relaxing.", "At a charge of −1 the defect was also relaxed from the structure and spin that it has in HSE06, which gave no clearly lower state that it holds tightly.", "With r²SCAN, VASP also relaxed the states that are stable or nearly so in a larger supercell, of 130 atoms whose images lie 12.8 Å apart, and corrected them likewise. That changed their energies by −0.06 eV at +3, −0.13 eV at +2, −0.03 eV at +1, +0.04 eV at 0 and +0.14 eV at −1. DD-RSH-CAM wasn't run in that cell, and its energies at those charges are given the same changes. A still larger cell might move a level by up to as much again, either way. Any other charge takes the change of the nearest one that was repeated.", "As the Fermi level rises through the gap, the defect's charge goes from +3 to +2, then +1, then 0, then −1. (+3/+2) lies 2.56 eV above the valence-band top and 1.86 eV below the conduction-band bottom. (+2/+1) lies 3.26 eV above the valence-band top and 1.16 eV below the conduction-band bottom. (+1/0) lies 3.29 eV above the valence-band top and 1.12 eV below the conduction-band bottom. (0/−1) lies 4.02 eV above the valence-band top and 0.39 eV below the conduction-band bottom.", "Counting from the valence-band top, the study from r²SCAN's energies, in HSE06's gap of 3.9 eV, has (+3/+2) at 2.50 eV; (+2/+1) at 2.97 eV; (+1/0) at 3.22 eV; (0/−1) at 3.31 eV. That puts (+3/+2) 1.38 eV, (+2/+1) 0.91 eV, (+1/0) 0.66 eV and (0/−1) 0.57 eV below HSE06's conduction-band bottom.", "At a charge of +3, it has 6 O at 1.87 to 2.36 Å, where Pb had 9 O at 2.42 to 2.92 Å (of which 3 O are now 3.49 to 3.89 Å away), and lies 0.8 Å off the site, and 3 O atoms have moved 0.8 to 1.0 Å towards the defect's site. At a charge of +2, with one unpaired electron and 78% of the atoms' spin on one Nb, it has 5 O at 1.95 to 2.20 Å, where Pb had 9 O at 2.42 to 2.92 Å (of which 4 O are now 3.12 to 3.96 Å away), and lies 1.0 Å off the site, and one O atom has moved 0.7 Å towards the defect's site. At a charge of +1, with two unpaired electrons and 78% of the atoms' spin on one Nb, it has 5 O at 2.05 to 2.27 Å, where Pb had 9 O at 2.42 to 2.92 Å (of which 4 O are now 3.00 to 3.87 Å away), and lies 0.9 Å off the site. At a charge of 0, with one unpaired electron and 86% of the atoms' spin on one Nb and one Ti, it has 5 O at 2.05 to 2.23 Å, where Pb had 9 O at 2.42 to 2.92 Å (of which 4 O are now 3.13 to 3.96 Å away), and lies 1.0 Å off the site. At a charge of −1, it has 5 O at 2.08 to 2.32 Å, where Pb had 9 O at 2.42 to 2.92 Å (of which 4 O are now 3.32 to 4.12 Å away), and lies 1.2 Å off the site.", "The defect's own relaxation in DD-RSH-CAM gained 0.31 eV at +3, 0.35 eV at +2, 0.30 eV at +1, 0.47 eV at 0 and 0.38 eV at −1.", "At a charge of +2 the defect can capture a hole from the valence-band top, which frees 2.56 eV. The atoms then move, by 10.4 amu^½ Å in mass-weighted distance, and give 1.17 eV to phonons, so the emission peaks at 1.39 eV. Of that relaxation, 0.53 eV is the correction for the cell's size, mostly for the ions' polarisation beyond it. The motion and its forces are only those within the cell. By the forces that set off that motion, the phonons' mean energy is 68 meV. That makes the band 0.66 eV wide at half its height in the cold, and 0.71 eV at 300 K. The two states' parabolas cross 0.41 eV up, which is the classical barrier to capture without light. Any error in DD-RSH-CAM's gap passes into these energies. Stiff modes rule the phonons' mean energy, and far softer ones the atoms' motion, so that Huang–Rhys factor can't be trusted. This isn't the light of a transition within Nb's own d or f shells, which wasn't calculated. This hybrid's light, as it's calculated here, wasn't checked against measurement.", "At a charge of +3 and −1 at least one starting structure didn't settle, or moved atoms too far out for this cell, and is left out. Where Nb has a partly filled d or f shell, its levels are less sure, since its starting structures and spins come from semilocal functionals, and a hybrid too can misplace such a shell.", "The charge +1 is stable by only 0.02 eV, which is within this method's error, so it may not be stable at all."]}, "run_times": ["HSE06 single point, with a search for lower states, in our DFT code, 2 runs (60 atoms): 96 to 232 s each on 8 vCPUs (AMD EPYC).", "HSE06 relaxation, with a search for lower states, in our DFT code, 8 runs (60 atoms): 218 to 2,300 s each on 8 vCPUs (AMD EPYC, Intel Xeon).", "HSE06 band edges of the host in our DFT code (10 atoms): 26 s on 16 vCPUs (AMD EPYC).", "HSE06 relaxation of the host's own cell in our DFT code (10 atoms): 149 s on 8 vCPUs (Intel Xeon).", "HSE06 band edges of the host in our DFT code (10 atoms): 80 s on 8 vCPUs (Intel Xeon).", "DD-RSH-CAM single point, with a search for lower states, in our DFT code, 2 runs (60 atoms): 387 to 562 s each on 8 vCPUs (AMD EPYC, Intel Xeon).", "DD-RSH-CAM relaxation, with a search for lower states, in our DFT code, 8 runs (60 atoms): 348 to 3,503 s each on 8 vCPUs (AMD EPYC, Intel Xeon).", "DD-RSH-CAM band edges of the host in our DFT code (10 atoms): 46 s on 16 vCPUs (AMD EPYC).", "DD-RSH-CAM relaxation of the host's own cell in our DFT code (10 atoms): 126 s on 8 vCPUs (AMD EPYC).", "DD-RSH-CAM band edges of the host in our DFT code (10 atoms): 94 s on 8 vCPUs (AMD EPYC).", "HSE06 single point of a reference in our DFT code, 2 runs (1 atoms): 18 to 20 s each on 8 vCPUs (AMD EPYC).", "r²SCAN single point, with a search for lower states, in our DFT code, 6 runs (60 atoms): 42 to 183 s each on 8 vCPUs (AMD EPYC, Intel Xeon).", "r²SCAN single point of a reference in our DFT code, 2 runs (1 atoms): 4 to 5 s each on 8 vCPUs (AMD EPYC).", "G₀W₀ of the host in our DFT code (10 atoms): 34 s on 16 vCPUs (Intel Xeon).", "G₀W₀ of a doped supercell in our DFT code, 2 runs (60 atoms): 97 to 106 s each on 16 vCPUs (Intel Xeon)."]}